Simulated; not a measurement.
{"formula": "CaPd6Au2", "space_group": "P4_2/mnm", "property": "plasma frequency and Fermi velocity", "method": {"name": "r²SCAN", "program": "The DFT code and BoltzTraP2 26.3.1", "known_error": "In our tests on 28 metals, its plasma frequencies missed the measured ones by 13% in the median and were mostly too high, most of all in the magnets Fe and FeSn, at 1.7 and 2.6 times the measured."}, "notes": ["BoltzTraP2 interpolated the bands from 1188 irreducible k-points. The sums over the Fermi surface are at 300 K, without spin–orbit coupling. The plasma frequency is Drude's, unscreened. All electrons are taken to have one mean free path λ, which isn't calculated. Correlations that make electrons heavier are left out."], "structure": {"cell": {"a": 8.508, "c": 4.077}, "sites": [["Ca", "2a", 0, 0, 0], ["Pd", "4f", 0.3317, 0.3317, 0], ["Pd", "8i", 0.0032, 0.3376, 0], ["Au", "4g", 0.3256, 0.6744, 0]], "relaxed_in": "r²SCAN", "starting_structure": "a calculated one from the Alexandria database"}, "values": {"plasma_frequency_eV": 3.66, "rms_fermi_velocity_1e5_m_per_s": 3.24, "resistivity_times_mean_free_path_1e-16_ohm_m2": 14.5, "lowest_plasma_frequency_eV": 3.65, "highest_plasma_frequency_eV": 3.67, "resistivity_times_mean_free_path_along_best_axis_1e-16_ohm_m2": 13.5, "resistivity_times_mean_free_path_along_worst_axis_1e-16_ohm_m2": 15.0}, "ground_state": {"method": "r²SCAN", "program": "dft", "energy_above_hull_meV_per_atom": 15, "magnetic_order": "none"}, "notes_on_the_results": {"notes": ["The plasma frequency is 3.65 eV in the ab plane and 3.67 along c, with a root mean square of 3.66. On their own k-mesh, these sums have 0.80 states per eV and atom at the Fermi level.", "The resistivity times λ is 15.0 × 10⁻¹⁶ Ω m² in the ab plane and 13.5 along c, with a harmonic mean of 14.5."]}, "run_times": {"this_property": ["r²SCAN single point with band energies, 11 runs (18 atoms, 160 k-points): from 18 s (bands at 40 k-points) to 1.8 min (bands at 320 k-points) on 16 vCPUs (Intel Xeon), summing to 12 min.", "BoltzTraP2, band interpolation and Boltzmann transport, 5 runs (18 atoms, 14 bands): from 8 s (40 irreducible k-points) to 18 s (1,188 irreducible k-points) on 4 vCPUs, summing to 56 s.", "Together these used 3.2 vCPU-hours."]}}